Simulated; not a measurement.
{"formula": "MgAu2Ga3", "space_group": "Immm", "property": "orbital make-up of the electronic states", "method": {"name": "r²SCAN, with Löwdin's projections of the states", "program": "our DFT code", "known_error": "In our tests on 61 crystals, our DFT code and VASP agreed within 0.05 eV on a centre and 1 point on a share nine times in ten, but another choice of orbitals often changes a share by 10 to 60% of itself, and typically moves a centre by 0.1 eV, or by 0.3 for an early metal's d and 0.7 for a metal's p."}, "notes": ["Our DFT code projects the states on free atoms' orbitals, made orthogonal by Löwdin's method, and our own script averages over energy, so counts and shares are approximate.", "A shell's centre is the mean energy of the middle 80% of its filled states, over all its element's atoms, and its marks are the means around their 10% and 90% points. Its count includes its share of the bonds, so a formally empty shell has one too.", "Energies are from the Fermi level, and states are counted down to −12 eV, or −17 for Ga 4s and Ga 4p. A shell may have gaps between its marks, so its centre is a mean and needn't be a level. Weight in a distant band can pull a mark far out, and the centre too.", "Densities of states are of both spins, and are converged to about 5%, except beside narrow peaks and in dips. Those at the Fermi level are averaged over about 0.1 eV, so beside a steep edge they take in its tail.", "The rest of the states lies in shells that aren't named, such as most elements' outer s, or in no orbital, as between the atoms. Most metals' empty p shells aren't projected on, so their neighbours' counts and shares take in part of that weight.", "These states are calculated without spin–orbit coupling, which would split Au 5d."], "values": {"filled_shells": {"Au 5d": {"electrons_per_atom": 9.6, "centre_eV": -5.53, "lower_mark_eV": -6.7, "upper_mark_eV": -4.1}, "Ga 4s": {"electrons_per_atom": 1.3, "centre_eV": -6.4, "lower_mark_eV": -9.9, "upper_mark_eV": -1.5}, "Ga 4p": {"electrons_per_atom": 2.3, "centre_eV": -3.89, "lower_mark_eV": -8.3, "upper_mark_eV": -0.6}}, "states_at_the_fermi_level_per_eV_per_atom": 0.26, "mean_states_per_eV_per_atom_in_ranges_from_the_fermi_level": {"−1.5 to 0 eV": 0.33, "−0.3 to 0 eV": 0.28, "0 to 0.3 eV": 0.24, "0 to 1.5 eV": 0.27}, "shares_at_the_fermi_level_percent": {"Ga 4p": 58, "Ga 4s": 13, "Au 5d": 9, "the rest": 20}, "states_at_the_fermi_level_per_eV_per_atom_of_its_element": {"Au 5d": 0.067, "Ga 4s": 0.066, "Ga 4p": 0.3}}, "structure": {"cell": {"a": 3.982, "b": 8.375, "c": 13.082}, "sites": [["Mg", "4i", 0, 0, 0.3818], ["Au", "4g", 0, 0.331, 0], ["Au", "4j", 0.5, 0, 0.2205], ["Ga", "4h", 0, 0.356, 0.5], ["Ga", "8l", 0, 0.2056, 0.181]], "relaxed_in": "r²SCAN", "starting_structure": "a calculated one from the Alexandria database"}, "ground_state": {"method": "r²SCAN", "program": "our DFT code", "energy_above_hull_meV_per_atom": 47, "magnetic_order": "none"}, "notes_on_the_results": {"notes": ["Within 1.5 eV of the Fermi level the density of states, per eV and atom and averaged over about 0.1 eV, is highest (0.38) at −1.15 eV. Within 1.5 eV of the Fermi level it is lowest (0.21) at +0.40 eV."]}, "run_times": {"this_property": ["Our DFT code, r²SCAN single point with density of states (12 atoms, 10×10×10 k-mesh, 18×18×18 k-mesh for the density of states): 1.7 min on 16 vCPUs (AMD EPYC)."]}}